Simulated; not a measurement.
{"formula": "SiSe2", "space_group": "Ibam", "property": "relaxed structure and ground state", "method": {"name": "revPBE", "program": "dft", "in_general": "The crystal is relaxed with density functional theory in a plane-wave PAW code, using revPBE, a GGA functional, with spin. DFT starts from a learned potential's guess (PET-MAD or PET-OMat) where that lies near the starting structure, and from the starting structure too where the guess goes far. A few collinear magnetic orders are tried wherever a moment survives, and the relaxation keeps the starting symmetry unless such an order lowers it. All this is at 0 K, for perfectly ordered crystals, without zero-point energy, spin–orbit coupling, a Hubbard U or long-range dispersion forces."}, "caution": "Some of these results are doubtful; see the notes after them.", "structure": {"cell": {"a": 8.15, "b": 14.186, "c": 5.969}, "sites": [["Si", "4a", 0, 0, 0.25], ["Se", "8j", 0.1532, 0.0878, 0]], "relaxed_in": "revPBE", "starting_structure": "a measured one from the Crystallography Open Database", "before_relaxation": {"space_group": "Ibam", "cell": {"a": 5.998, "b": 9.669, "c": 5.851}, "sites": [["Si", "4a", 0, 0, 0.25], ["Se", "8j", 0.2116, 0.1234, 0]]}}, "values": {"volume_Å3_per_atom": 57.51, "density_g_per_cm3": 1.79, "formation_energy_eV_per_atom": -0.492, "band_gap_eV": 2.51, "least_direct_gap_eV": 2.79, "magnetic_order": "none"}, "measured": ["Measured at an unlisted temperature: a = 5.998 Å, b = 9.669 Å and c = 5.851 Å (Peters and Krebs, Acta Crystallographica B 38, 1270, 1982; COD 2107125). The relaxed volume is 103.4% larger. In the measured cell, the relaxed fractional coordinates put every atom within 0.50 Å of its measured place."], "notes_on_the_results": {"notes": ["Relaxed SiSe₂: space group Ibam, 6 atoms in the primitive cell, 57.51 Å³ per atom, 1.79 g/cm³", "Neighbours: Si has 4 Se at 2.31 Å [SiSe₄ tetrahedron, angles 100 to 115°]. Se has 2 Si at 2.31 Å (80° apart). The shortest Si–Si distance is 2.98 Å.", "The strongest bonds, judged by their lengths, form chains, and the shortest contact between those is Se–Se at 5.71 Å.", "DFT ends in this structure from a learned potential's guess, which lay near the starting structure.", "Formation energy: −0.492 eV per atom, from Si (space group Fd-3m) and trigonal Se (space group P3_121).", "Magnetism: no moments survive from a start with parallel spins.", "Band gap (revPBE): 2.51 eV, indirect, from the zone-boundary point k = (0.5, 0.5, 0) to a point near k = (0.05, 1, 0.38). The least direct gap is 2.79 eV, at a point near k = (0, 1, 0.14). Here k is in the reciprocal axes of the conventional cell."], "on_the_method": {"caveats": ["Its layers, chains or molecules are all but unbound in this functional, so its volume probably depends on where the relaxation stopped."]}}, "run_times": {"this_calculation": ["revPBE single point (6 atoms, 48 k-points, spin-polarised): 6 s on 4 vCPUs (Intel Xeon).", "revPBE relaxation, 3 runs (6 atoms): from 6 s (32 k-points, 2 steps) to 26 s (48 k-points, 15 steps) on 4 vCPUs (Intel Xeon), summing to 46 s.", "revPBE single point with band energies, 2 runs (6 atoms, 32 k-points): 8 s (bands at 42 k-points) and 10 s (bands at 62 k-points) on 4 vCPUs (Intel Xeon).", "Together these used 4.7 vCPU-minutes."]}}